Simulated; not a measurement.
{"formula": "Fe2Ni6Pt", "space_group": "C2/m", "property": "plasma frequency and Fermi velocity", "method": {"name": "r²SCAN", "program": "The DFT code and BoltzTraP2 26.3.1", "known_error": "In our tests on 28 metals, its plasma frequencies missed the measured ones by 13% in the median and were mostly too high, most of all in the magnets Fe and FeSn, at 1.7 and 2.6 times the measured."}, "notes": ["BoltzTraP2 interpolated the bands from 4591 irreducible k-points. The sums over the Fermi surface are at 300 K, without spin–orbit coupling. The plasma frequency is Drude's, unscreened. All electrons are taken to have one mean free path λ, which isn't calculated. Correlations that make electrons heavier are left out.", "These are the figures of the magnetic order that is given, and can change much with that order.", "The remaining notes are on the crystal's structure and ground state.", "r²SCAN puts the magnetic metals Cr, Fe and Co too low in energy beside many of their compounds, so one that has been made can seem unstable, most of all where that element is among its competing phases.", "r²SCAN can give a metal moments that are too large, or that the real one lacks, and can choose the wrong order."], "values": {"plasma_frequency_eV": 5.29, "rms_fermi_velocity_1e5_m_per_s": 3.81, "resistivity_times_mean_free_path_1e-16_ohm_m2": 10.3, "lowest_plasma_frequency_eV": 5.11, "highest_plasma_frequency_eV": 5.48, "resistivity_times_mean_free_path_along_best_axis_1e-16_ohm_m2": 9.34, "resistivity_times_mean_free_path_along_worst_axis_1e-16_ohm_m2": 11.4, "spin_polarisation_of_current_percent": 76}, "structure": {"cell": {"a": 8.023, "b": 3.573, "c": 7.581, "beta": 108.69}, "sites": [["Fe", "4i", 0.3246, 0, 0.7664], ["Ni", "4i", 0.0004, 0, 0.34], ["Ni", "4i", 0.3351, 0, 0.1193], ["Ni", "4i", 0.3354, 0, 0.449], ["Pt", "2a", 0, 0, 0]], "relaxed_in": "r²SCAN", "starting_structure": "a calculated one from the Alexandria database"}, "ground_state": {"method": "r²SCAN", "program": "dft", "energy_above_hull_meV_per_atom": 49, "magnetic_order": "ferromagnetic"}, "notes_on_the_results": {"notes": ["The plasma frequency is 5.48 eV at 4° from [10−1], 5.28 at 8° from [101] and 5.11 along b, with a root mean square of 5.29.", "The resistivity times λ is 9.34 × 10⁻¹⁶ Ω m² along b, 10.2 at 2° from a and 11.4 at 2° from the normal to the ab plane, with a harmonic mean of 10.3.", "The mean plasma frequency is 4.96 eV for the majority spin and 1.85 eV for the minority spin, which add in squares. In these sums the two spins have 0.14 and 0.70 states per eV and atom, with root-mean-square velocities of 8.67 and 1.46 × 10⁵ m/s. With one relaxation time, the current's spin polarisation is 76%, in favour of the majority spin."]}, "run_times": {"this_property": ["r²SCAN single point with band energies, 22 runs (9 atoms, 864 k-points, spin-polarised): from 23 s (bands at 382 k-points) to 39 s (bands at 383 k-points) on 16 vCPUs (AMD EPYC), summing to 12 min.", "BoltzTraP2, band interpolation and Boltzmann transport, 3 runs (9 atoms): from 31 s (16 bands, 198 irreducible k-points) to 49 s (17 bands, 1,528 irreducible k-points) on 4 vCPUs (AMD EPYC), summing to 1.9 min.", "BoltzTraP2, band interpolation and Boltzmann transport (9 atoms, 17 bands, 4,591 irreducible k-points): 1.9 min on 32 vCPUs (AMD EPYC).", "Together these used 4.4 vCPU-hours."]}}